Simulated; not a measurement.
{"formula": "Ta3Nb2In", "space_group": "C2/m", "property": "electric field gradients and quadrupole couplings", "method": {"name": "r²SCAN", "program": "dft", "known_error": "In our tests on 74 crystals, 83 quadrupole couplings of various elements lay typically 10% from the measured ones, and within 25% four times in five, though small ones can be far off."}, "notes": ["The gradients are for atoms at rest. Vzz is the tensor's principal value of largest size. A coupling is the size of eQVzz/h, for the isotope's tabulated quadrupole moment Q (Stone, IAEA, INDC(NDS)-0833, 2021). A site's number counts its element's sites in the structure's order.", "Spin–orbit coupling is left out, which can move the gradients at and beside Ta and In. In our tests it moved some heavy elements' by next to nothing, and Bi's in Bi₂Se₃ by over half."], "structure": {"cell": {"a": 13.679, "b": 4.764, "c": 9.31, "beta": 132.69}, "sites": [["Ta", "4i", 0.0831, 0, 0.214], ["Ta", "4i", 0.2423, 0, 0.1092], ["Ta", "4i", 0.4145, 0, 0.0367], ["Nb", "4i", 0.0904, 0, 0.7136], ["Nb", "4i", 0.2543, 0, 0.6436], ["In", "4i", 0.4109, 0, 0.5396]], "relaxed_in": "r²SCAN", "starting_structure": "a calculated one from the Alexandria database"}, "values": {"sites": {"Ta1": {"Vzz_1e21_V_per_m2": 3.76, "asymmetry": 0.14, "isotope": "181Ta", "quadrupole_coupling_size_MHz": 288, "highest_NQR_line_MHz": 61.6}, "Ta2": {"Vzz_1e21_V_per_m2": 21.4, "asymmetry": 0.57, "isotope": "181Ta", "quadrupole_coupling_size_MHz": 1638, "highest_NQR_line_MHz": 339}, "Ta3": {"Vzz_1e21_V_per_m2": 11.2, "asymmetry": 0.24, "isotope": "181Ta", "quadrupole_coupling_size_MHz": 861, "highest_NQR_line_MHz": 183}, "Nb1": {"Vzz_1e21_V_per_m2": -7.61, "asymmetry": 0.05, "isotope": "93Nb", "quadrupole_coupling_size_MHz": 58.9, "highest_NQR_line_MHz": 9.81}, "Nb2": {"Vzz_1e21_V_per_m2": -2.05, "asymmetry": 0.35, "isotope": "93Nb", "quadrupole_coupling_size_MHz": 15.9, "highest_NQR_line_MHz": 2.62}, "In": {"Vzz_1e21_V_per_m2": 6.62, "asymmetry": 0.4, "Vzz_axis": "along a", "isotope": "115In", "quadrupole_coupling_size_MHz": 124, "highest_NQR_line_MHz": 20.3}}}, "ground_state": {"method": "r²SCAN", "program": "dft", "energy_above_hull_meV_per_atom": 62, "magnetic_order": "none"}, "notes_on_the_results": {"notes": ["By Löwdin's projections, In's p orbital along the axis of Vzz holds 0.79 electrons, and the two across it 0.89 each on average. These counts move charge from anions to cations, so they compare only between sites with like neighbours, and to about 0.03 electron. In our tests an imbalance of under 0.2 electron followed the gradient poorly.", "At Ta1, Ta2, Ta3, Nb1 and Nb2, a coarser mesh of k-points may change the gradient by up to a quarter, or by 0.04 × 10²¹ V/m² where it is small."]}, "run_times": {"this_property": ["r²SCAN single point with electric field gradients, 2 runs (12 atoms): 21 s (432 k-points) and 28 s (900 k-points) on 16 vCPUs (Intel Xeon).", "r²SCAN single point (12 atoms, 432 k-points): 24 s on 16 vCPUs (Intel Xeon).", "Together these used 19 vCPU-minutes."]}}